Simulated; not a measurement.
{"formula": "Ba2In5As5", "space_group": "Pnma", "property": "effective masses", "method": {"name": "r²SCAN+rVV10 without spin–orbit coupling or phonons, as the bare bands' conductivity masses, averaged over each edge's carriers at 300 K", "program": "The DFT code and BoltzTraP2 26.3.1", "known_error": "In our tests against HSE06 with spin–orbit coupling, r²SCAN's mean masses were 8% off for the electrons of 12 semiconductors and 13% off for the holes of nine, which were mostly too light."}, "notes": ["A carrier's mass is the harmonic mean over directions.", "The distance to the next band is the least at one k-point, among the states within 0.1 eV of the edge."], "caution": "The crystal's structure or ground state is in some doubt; see the notes after the results.", "values": {"electron_mass_mₑ": 0.3, "electron_masses_by_direction_mₑ": {"along b": 0.16, "along c": 0.31, "along a": 1.3}, "electron_density_of_states_mass_mₑ": 0.38, "effective_density_of_conduction_states_at_300_K_per_cm3": 5.9e+18, "conduction_bottom_at": "Γ", "distance_to_the_next_conduction_band_eV": 0.0, "hole_mass_mₑ": 0.66, "hole_masses_by_direction_mₑ": {"along a": 0.29, "along b": 0.99, "along c": 20}, "hole_density_of_states_mass_mₑ": 1.7, "effective_density_of_valence_states_at_300_K_per_cm3": 5.4e+19, "valence_top_at": "Γ", "distance_to_the_next_valence_band_eV": 0.0}, "structure": {"cell": {"a": 17.584, "b": 4.295, "c": 18.008}, "sites": [["Ba", "4c", 0.0204, 0.25, 0.1213], ["Ba", "4c", 0.0423, 0.25, 0.631], ["In", "4c", 0.1577, 0.25, 0.312], ["In", "4c", 0.173, 0.25, 0.9418], ["In", "4c", 0.2894, 0.25, 0.6271], ["In", "4c", 0.3115, 0.25, 0.2791], ["In", "4c", 0.3291, 0.25, 0.9721], ["As", "4c", 0.0821, 0.25, 0.4429], ["As", "4c", 0.1036, 0.25, 0.8094], ["As", "4c", 0.3042, 0.25, 0.1259], ["As", "4c", 0.3861, 0.25, 0.5119], ["As", "4c", 0.3935, 0.25, 0.7367]], "relaxed_in": "r²SCAN+rVV10", "starting_structure": "a measured one from the Crystallography Open Database"}, "ground_state": {"method": "r²SCAN+rVV10", "program": "dft", "energy_above_hull_meV_per_atom": 0, "magnetic_order": "none"}, "notes_on_the_results": {"notes": ["Two bands meet at the valence top.", "The remaining notes are on the crystal's structure and ground state.", "In r²SCAN+rVV10, a gap as narrow as this crystal's is often half the real one, or less."]}, "run_times": {"this_property": ["r²SCAN+rVV10 single point with band energies, 6 runs (48 atoms, 16 k-points): from 1.7 min (bands at 15 k-points) to 39 min (bands at 320 k-points) on 16 vCPUs, summing to 85 min.", "BoltzTraP2, band interpolation and Boltzmann transport (48 atoms, 10 bands, 412 irreducible k-points): 8 s on 4 vCPUs (AMD EPYC).", "Together these used 23 vCPU-hours."]}}